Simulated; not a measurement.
{"formula": "Ba6Ru2ON6", "space_group": "R-3", "property": "dielectric response", "method": {"name": "PBEsol+U (U = 3.5 eV on Ru) perturbation theory, at 0 K, in its magnetic order", "program": "dft", "known_error": "In our tests of PBEsol on magnetic insulators, nearly all with a U, the electronic permittivity was typically 17% above the measured one (17 crystals, whose mean errors ran from 5 to 40%), and the static one typically 15% off, mostly too high, and at worst by about 43% (19, many measured at room temperature), but no tested crystal had a moment on a 4d or 5d metal."}, "notes": ["HSE06, or a U, can also open a gap in a crystal that is really a metal, and an insulator's response then doesn't apply to it.", "The indices and the reflectance, at normal incidence, hold well below the gap and above the vibrations, and the polarisability is by Clausius and Mossotti's relation. A single permittivity is a mean over directions, and the single index and the reflectance follow from the mean electronic permittivity. The principal indices are listed lowest first, and the birefringence is their spread.", "Tensors have x along a and y in the plane of a and b, and a Born tensor is that of the atom at its site's listed position, with a row for each direction of the field.", "The listed frequencies are harmonic, at Γ and transverse, with each degenerate set given once. Stability away from Γ wasn't calculated.", "The remaining notes are on the crystal's structure and ground state.", "r²SCAN can give a metal moments that are too large, or that the real one lacks, and can choose the wrong order."], "caution": "Some of these results are doubtful; see the notes after them.", "values": {"static_permittivity": 26.1, "electronic_permittivity": 12.3, "ionic_permittivity": 13.7, "refractive_index": 3.51, "principal_refractive_indices": [3.218, 3.646, 3.646], "birefringence": 0.428, "reflectance_below_the_gap": 0.31, "electronic_polarisability_Å3_per_formula_unit": 58.3, "static_permittivity_tensor": [[23.9, 0, 0], [0, 23.9, 0], [0, 0, 30.3]], "electronic_permittivity_tensor": [[13.3, 0, 0], [0, 13.3, 0], [0, 0, 10.4]], "born_charges_e": [{"site": "Ba", "mean": 2.85, "tensor": [[2.3, -0.77, 0.09], [-0.66, 3.49, 0.01], [0.43, 0.15, 2.78]]}, {"site": "Ru", "mean": -0.99, "tensor": [[-0.01, -1.36, 0], [1.36, -0.01, 0], [0, 0, -2.94]]}, {"site": "O", "mean": -2.48, "tensor": [[-2.53, 0.14, 0], [-0.14, -2.53, 0], [0, 0, -2.39]]}, {"site": "N", "mean": -2.11, "tensor": [[-2.12, 1.57, 0.31], [0.6, -2.81, -0.34], [0.32, -0.28, -1.4]]}], "infrared_active_frequencies_cm-1": [63, 85, 96, 112, 117, 153, 185, 194, 255, 259, 278, 358, 687, 751], "permittivity_that_each_adds": [0.15, 5.66, 0.34, 0.0, 0.64, 4.81, 0.0, 0.21, 0.62, 0.37, 0.29, 0.12, 0.54, 0.01], "other_optical_frequencies_cm-1": [51, 82, 82, 92, 96, 101, 151, 156, 209, 230, 293, 316, 692, 752], "highest_polar_longitudinal_frequency_cm-1": 752}, "structure": {"cell": {"a": 8.046, "c": 17.295}, "sites": [["Ba", "18f", 0.016, 0.4289, 0.7478], ["Ru", "6c", 0, 0, 0.2492], ["O", "3a", 0, 0, 0], ["N", "18f", 0.0088, 0.2301, 0.2478]], "relaxed_in": "r²SCAN", "starting_structure": "a calculated one, made by putting other elements into a structure from the Materials Project or the Crystallography Open Database and relaxing it with the learned potential PET-OMat"}, "ground_state": {"method": "r²SCAN", "program": "dft", "energy_above_hull_meV_per_atom": 0, "magnetic_order": "antiferromagnetic"}, "notes_on_the_results": {"notes": ["In r²SCAN the gap is under 0.3 eV, so the crystal was relaxed again in PBEsol+U, with a U of 3.5 eV on Ru. These results are for that crystal, and the structure that is given is the one from which it began. The new cell is 4.4% smaller, and its gap on the k-mesh is 0.41 eV.", "The k-mesh may be coarse for the vibrations. It wasn't refined further, since a small error in their forces would change the static permittivity by under 4%.", "The least direct gap is only 0.41 eV in PBEsol+U, whose gaps are usually too narrow, so the electronic permittivity and the figures that grow with it may be too large. In our tests r²SCAN's ε∞ was 7% above measurement in GaAs, but 29% in Cu₂O, whose band edge has d states.", "Of the 13.7 that the ions add to the mean permittivity, 5.66 comes from the vibration at 85 cm⁻¹ (kinetic energy 64% Ru, 25% Ba and 11% N) and 4.81 from that at 153 cm⁻¹ (45% Ba, 37% Ru and 18% N). The lowest vibration that adds 0.1 or more is at 63 cm⁻¹ (97% Ba), and adds 0.15. The polar vibrations' mean frequency, weighted by what each adds and taken over inverse squares, is 110 cm⁻¹.", "The lowest optical vibration's kinetic energy is 95% Ba, and the highest one's 100% N.", "The crystal has no gap in r²SCAN, and a separate run found one of 0.72 eV in HSE06.", "With so narrow a gap the electronic permittivity can be far off.", "The structure's symmetry forbids piezoelectricity.", "A separate calculation in HSE06, on the structure that is given, gave a mean electronic permittivity of 7.37. HSE06 was usually the nearer to measurement in our tests on magnets, so this record's electronic permittivity and indices may be too high by more than its known error says. But with so narrow a gap HSE06's can be far off too.", "The remaining notes are on the crystal's structure and ground state.", "The ground state's Fermi level lies about 0.2 eV below a gap of about 0.6 eV, with 2 holes between them for every 30 atoms.", "The ground state leaves out spin–orbit coupling, which is strong on Ru, and can change or remove the moments, and with them the order and any gap."]}, "run_times": {"this_property": ["PBEsol+U single point, 4 runs (30 atoms, 25 k-points, spin-polarised): 17 to 78 s each on 4 vCPUs (AMD EPYC), summing to 3.2 min.", "PBEsol+U single point, 2 runs (30 atoms, spin-polarised): 25 s (81 k-points) and 33 s (128 k-points) on 16 vCPUs (AMD EPYC).", "PBEsol+U search for the lowest filling of the orbitals (30 atoms, 4 k-points, spin-polarised, light settings): 14 s on 4 vCPUs (AMD EPYC).", "PBEsol+U relaxation (30 atoms, 32 k-points, spin-polarised, 6 steps): 19 s on 16 vCPUs (AMD EPYC).", "PBEsol+U single point with band energies, 3 runs (30 atoms, 81 k-points, spin-polarised): from 22 s (bands at 15 k-points) to 39 s (bands at 51 k-points) on 16 vCPUs (AMD EPYC), summing to 97 s.", "PBEsol+U DFPT Γ-point phonons, permittivity and Born charges with their ground state (30 atoms, 81 k-points, further k-points of its own for the field's response, spin-polarised): 6.7 min on 16 vCPUs (AMD EPYC).", "Together these used 2.8 vCPU-hours."]}}